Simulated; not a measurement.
{"what": "Decomposition of Ta(CH3)3Cl2 in the gas", "formula": "TaC3H9Cl2", "about": "The first step by which one uncharged molecule falls into two, in the gas, which competes with atomic layer deposition. Routes of several steps, chains of radicals, reactions between molecules and those on surfaces weren't searched, and any of them can be far faster. The molecule is a precursor, a co-reactant or a possible by-product of a cycle that deposits a conductor, and may never have been made. Formulas show which atoms are joined, and no multiple bonds.", "method": {"program": "The DFT code, in Gaussian basis sets, with all electrons and scalar relativity (X2C), but for the values that are marked as in plane waves.", "search": "The learned potential OrbMol-v2 searched each species' shapes, conformers and spins. It also ranked the breaking of every bond outside a ring, and the usual eliminations, in which an atom or group moves through a ring of up to six to another that then leaves. It sought the saddles of up to six with low products. DFT followed the loss of each ligand from a metal, and what the potential found likeliest of the rest. Retro-ene steps, those that break two bonds of a ring, and most within one alkyl group weren't searched.", "structures": "The lowest few forms of each low spin, and the saddles, were relaxed in PBE0-D3(BJ), which also gave the harmonic vibrations. That used x2c-TZVPPall on C and H, and the energies' basis on other atoms.", "energies": "Single points on those structures, each with a search for lower electronic states, in x2c-TZVPPall (quadruple zeta from K on) with added diffuse functions, and with no counterpoise correction. Open shells are unrestricted, and so is a singlet where that lowers it. Each species has the spin that is lowest in ωB97M-V, which is the main method, and a saddle has the molecule's. ωB97M(2) is a double hybrid, which can fail badly for a partly filled d shell.", "CCSD(T)": "On restricted Hartree–Fock orbitals, in x2c-TZVPPall, plus MP2's change on going to x2c-QZVPPall with added diffuse functions. Hf to Hg instead have cc-pwCVTZ-PP and cc-pwCVQZ-PP, with core potentials. The valence is correlated, with any shells just under it. It isn't extrapolated to a complete basis.", "plane_waves": "Four functionals that are used on metals' surfaces are shown for comparison, and enter no rate. They are PAW single points on the same structures and spins, with 10 Å or more between periodic images, and cutoffs centred on 510 or 570 eV. RPBE has no dispersion, and optB88-vdW is close kin to rev-vdW-DF2, so their agreement shows little.", "thermal_terms": "An ideal gas of rigid rotors with unscaled harmonic vibrations, in one conformer. The entropy of modes under about 100 cm⁻¹ is damped by Grimme's formula. All the methods share these terms, and the spin–orbit shift.", "charges_and_bond_orders": "Intrinsic charges come from the DFT code's own form of intrinsic atomic orbitals, and bond orders are Wiberg–Mayer indices in similar orbitals.", "rates": "A channel with a saddle has transition-state theory's rate, with no tunnelling. One without is a rough ceiling, as no path was calculated: the equilibrium constant, times the rate at which its products would rejoin at every collision of hard spheres 5 Å across. That ceiling and kT/h cap every channel. A barrier to rejoining, a change of spin or the need to line up can make the real rate lower by powers of ten. Each is then slowed to 100 Pa of N2 by Lindemann and Hinshelwood's formula, with strong collisions and harmonic states. They're forward rates alone, and an error of 10 kJ/mol changes one 8-fold at 300 °C. The shared entropies' error can be tenfold too, and isn't in the spread."}, "check_against_measurements": "A check on 9 measured activation energies (of β-hydride elimination from alkyls of B, Al and Ga, and of the decay of SiH4, Si2H6 and GeH4) missed its marks, as only 5 gave a saddle in PBE0. With ωB97M-V added for such saddles, 9 of the same cases give one, and ωB97M-V is off by a mean of 10 kJ/mol (6.3%), and most on Si2H6, whose saddle lies under its products. Its changes between like molecules are 83% off, and too few are clear for a verdict. On 30 measured transition metals' bond enthalpies (nearly all to F, Cl or methyl, and none of them to Zr or Hf), ωB97M-V is off by a mean of 18 kJ/mol (4.8%), and passes the marks that were set beforehand. Those had too few cases like this molecule's fastest channel to check it. Against 5 measured rates of silanes' and aluminium alkyls' eliminations at high pressure, the rates were off by a mean factor of 18.1 in ωB97M-V, 19.8 in PBE0-D3(BJ) and 86.0 in r²SCAN-D4. As free-energy barriers, in ωB97M-V, 8 differences between them of over 0.2 eV (0.68 on average) were 29% off, and 100% had the right sign. So ωB97M-V missed our pass mark (tenfold, with differences under 50% off and 85% right in sign). No transition metal's rate was checked, nor the slowing at low pressure.", "searched": {"starts_of_the_molecule": 20, "channels_ranked_by_the_learned_potential": 8, "saddles_sought": 3, "saddles_that_it_found": 2}, "doubts": ["The total lacks Ta(CH3)3Cl2 → Ta(CH3)Cl2 + C2H6, which has no rate but may be faster.", "Some of these results are doubtful; see the notes after them."], "channels": [{"reaction": "Ta(CH3)3Cl2 → Ta(CH2)(CH3)Cl2 + CH4", "how": "H moves from C to C through a ring of 4 atoms, and the bond between that C and Ta breaks", "products_less_the_molecule": {"enthalpy_at_298_K_kJ_per_mol": {"ωB97M-V": 64.1, "PBE0-D3(BJ)": 66.7, "r²SCAN-D4": 63.1, "ωB97M(2)": 53.4, "CCSD(T)": 47.9}, "agreement": "They agree on its sign, and span 19 kJ/mol, or 29% of ωB97M-V's.", "the_same_in_plane_waves": {"rev-vdW-DF2": 52.2, "r²SCAN+rVV10": 65.9, "optB88-vdW": 54.1, "RPBE": 25.6}, "spin–orbit_shift_within_those_kJ_per_mol (self-consistent two-component PBE0's)": 0.5, "PBE0-D3(BJ)_entropy_at_298_K_and_1_bar_J_per_mol_K": 155}, "saddle": {"notes": "It's the lowest of 16 tries with the learned potential, refined in PBE0-D3(BJ). Only the potential's own saddle, which lies close by, was followed downhill to both sides.", "over_the_molecule": {"enthalpy_at_298_K_kJ_per_mol": {"ωB97M-V": 166.7, "PBE0-D3(BJ)": 153.9, "r²SCAN-D4": 152.2, "ωB97M(2)": 156.5, "CCSD(T)": 151.8}, "agreement": "They agree on its sign, and span 15 kJ/mol, or 9% of ωB97M-V's.", "the_same_in_plane_waves": {"rev-vdW-DF2": 142.6, "r²SCAN+rVV10": 151.8, "optB88-vdW": 148.9, "RPBE": 148.1}, "spin–orbit_shift_within_those_kJ_per_mol (self-consistent two-component PBE0's)": 0.7, "PBE0-D3(BJ)_entropy_at_298_K_and_1_bar_J_per_mol_K": 2}, "in_PBE0-D3(BJ)": {"imaginary_wavenumber_cm⁻¹": 1247, "breaking": [{"bond": "C–H", "length_Å": 1.532, "PBE0_order": 0.35}, {"bond": "Ta–C", "length_Å": 2.393, "PBE0_order": 0.49}], "forming": [{"bond": "C–H", "length_Å": 1.457, "PBE0_order": 0.4}], "atoms_Å": "Ta 0.000 0.000 0.000; C 0.215 -1.130 1.568; H 0.322 -1.822 0.206; H 1.021 -1.561 2.153; H -0.782 -1.356 1.971; C -1.939 -0.506 -0.792; H -2.085 -1.574 -0.961; H -2.713 -0.145 -0.108; H -2.086 0.014 -1.745; C 0.529 -1.986 -1.227; H -0.056 -2.906 -1.190; H 1.592 -2.226 -1.232; H 0.290 -1.496 -2.173; Cl -0.836 2.109 0.489; Cl 1.931 0.737 -1.021"}}, "forward_rate_at_300_°C": {"log10_per_s_in_100_Pa_of_N2": {"ωB97M-V": -1.8, "PBE0-D3(BJ)": -0.6, "r²SCAN-D4": -0.5, "ωB97M(2)": -0.9, "CCSD(T)": -0.4}, "in_ωB97M-V": {"at_high_pressure": {"log10_per_s": -1.8, "Arrhenius_energy_kJ_per_mol": 175, "log10_of_the_prefactor_per_s": 14.1}, "log10_of_the_share_of_10_Pa_of_this_reactant_that_this_step_alone_would_split_at_equilibrium": 0.0}}}, {"reaction": "Ta(CH3)3Cl2 → Ta(CH3)2Cl2 + CH3", "how": "a ligand leaves the metal", "products_less_the_molecule": {"enthalpy_at_298_K_kJ_per_mol": {"ωB97M-V": 244.5, "PBE0-D3(BJ)": 244.2, "r²SCAN-D4": 236.8, "ωB97M(2)": 254.0, "CCSD(T)": 247.8}, "agreement": "They agree on its sign, and span 17 kJ/mol, or 7% of ωB97M-V's.", "the_same_in_plane_waves": {"rev-vdW-DF2": 256.8, "r²SCAN+rVV10": 238.7, "optB88-vdW": 253.5, "RPBE": 216.7}, "spin–orbit_shift_within_those_kJ_per_mol (self-consistent two-component PBE0's)": -0.8, "PBE0-D3(BJ)_entropy_at_298_K_and_1_bar_J_per_mol_K": 170}, "ceiling_on_the_forward_rate_at_300_°C": {"log10_per_s_in_100_Pa_of_N2": {"ωB97M-V": -3.2, "PBE0-D3(BJ)": -3.2, "r²SCAN-D4": -2.5, "ωB97M(2)": -4.1, "CCSD(T)": -3.5}, "in_ωB97M-V": {"at_high_pressure": {"log10_per_s": -3.2, "Arrhenius_energy_kJ_per_mol": 245, "log10_of_the_prefactor_per_s": 19.1}, "log10_of_the_share_of_10_Pa_of_this_reactant_that_this_step_alone_would_split_at_equilibrium": -4.6}}}, {"reaction": "Ta(CH3)3Cl2 → Ta(CH3)3Cl + Cl", "how": "a ligand leaves the metal", "products_less_the_molecule": {"enthalpy_at_298_K_kJ_per_mol": {"ωB97M-V": 417.9, "PBE0-D3(BJ)": 421.8, "r²SCAN-D4": 431.7, "ωB97M(2)": 427.5, "CCSD(T)": 424.3}, "agreement": "They agree on its sign, and span 14 kJ/mol, or 3% of ωB97M-V's.", "the_same_in_plane_waves": {"rev-vdW-DF2": 434.0, "r²SCAN+rVV10": 433.1, "optB88-vdW": 431.2, "RPBE": 392.1}, "spin–orbit_shift_within_those_kJ_per_mol (self-consistent two-component PBE0's)": -4.6, "PBE0-D3(BJ)_entropy_at_298_K_and_1_bar_J_per_mol_K": 161}, "ceiling_on_the_forward_rate_at_300_°C": {"log10_per_s_in_100_Pa_of_N2": {"ωB97M-V": -19.7, "PBE0-D3(BJ)": -20.0, "r²SCAN-D4": -20.9, "ωB97M(2)": -20.5, "CCSD(T)": -20.2}, "in_ωB97M-V": {"at_high_pressure": {"log10_per_s": -19.7, "Arrhenius_energy_kJ_per_mol": 420, "log10_of_the_prefactor_per_s": 18.6}, "log10_of_the_share_of_10_Pa_of_this_reactant_that_this_step_alone_would_split_at_equilibrium": -12.7}}}, {"reaction": "Ta(CH3)3Cl2 → Ta(CH3)Cl2 + C2H6", "how": "an elimination", "products_less_the_molecule": {"enthalpy_at_298_K_kJ_per_mol": {"ωB97M-V": 156.6, "PBE0-D3(BJ)": 168.2, "r²SCAN-D4": 173.8, "ωB97M(2)": 168.5, "CCSD(T)": 165.1}, "agreement": "They agree on its sign, and span 17 kJ/mol, or 11% of ωB97M-V's.", "the_same_in_plane_waves": {"rev-vdW-DF2": 176.0, "r²SCAN+rVV10": 174.7, "optB88-vdW": 177.7, "RPBE": 138.2}, "spin–orbit_shift_within_those_kJ_per_mol (self-consistent two-component PBE0's)": -4.5, "PBE0-D3(BJ)_entropy_at_298_K_and_1_bar_J_per_mol_K": 161}, "saddle": "In 48 tries the learned potential found no saddle that joins these, which doesn't show that there is none. It has no rate."}], "these_channels_together": {"conditions": "10 Pa of the vapour in 100 Pa of N2. In ωB97M-V at 300 °C the fastest is Ta(CH3)3Cl2 → Ta(CH2)(CH3)Cl2 + CH4, which has the rate of its saddle. It's for single molecules, with no oligomer counted.", "fastest_of_them_at_300_°C": "the same in every method", "log10_of_the_forward_rate_per_s": {"100 °C": {"ωB97M-V": -10.3, "PBE0-D3(BJ)": -8.5, "r²SCAN-D4": -8.2, "ωB97M(2)": -8.8, "CCSD(T)": -8.2}, "200 °C": {"ωB97M-V": -5.1, "PBE0-D3(BJ)": -3.7, "r²SCAN-D4": -3.6, "ωB97M(2)": -4.0, "CCSD(T)": -3.5}, "300 °C": {"ωB97M-V": -1.8, "PBE0-D3(BJ)": -0.6, "r²SCAN-D4": -0.5, "ωB97M(2)": -0.9, "CCSD(T)": -0.4}, "400 °C": {"ωB97M-V": 0.7, "PBE0-D3(BJ)": 1.6, "r²SCAN-D4": 1.7, "ωB97M(2)": 1.4, "CCSD(T)": 1.7}}, "spread_across_methods_in_powers_of_ten": {"100 °C": 2.1, "200 °C": 1.6, "300 °C": 1.3, "400 °C": 1.0}, "°C_at_which_the_forward_rate_reaches_0.01_per_s": {"ωB97M-V": 290, "PBE0-D3(BJ)": 250, "r²SCAN-D4": 245, "ωB97M(2)": 260, "CCSD(T)": 245}, "°C_at_which_Ta(CH3)3Cl2 → Ta(CH2)(CH3)Cl2 + CH4_alone_would_split_1%_of_10_Pa_of_its_reactant_at_equilibrium": {"ωB97M-V": "under 25", "PBE0-D3(BJ)": "under 25", "r²SCAN-D4": "under 25", "ωB97M(2)": "under 25", "CCSD(T)": "under 25"}}, "species": [{"species": "Ta(CH3)3Cl2", "spin_in_ωB97M-V": "singlet", "in_PBE0-D3(BJ)": {"ligands": [{"ligand": "CH3", "count": 3, "distances_Å": {"Ta–C": [2.135]}, "summed_bond_order": 0.97, "intrinsic_charge_e": -0.26}, {"ligand": "Cl", "count": 2, "distances_Å": {"Ta–Cl": [2.318]}, "summed_bond_order": 0.93, "intrinsic_charge_e": -0.35}], "centre's_charge_e": {"intrinsic": 1.48, "Bader": 2.44}, "dipole_moment_D": 0.04, "highest_filled_level_eV": -8.26, "orbital_gap_eV": 5.89, "zero_point_energy_kJ_per_mol": 283.5, "entropy_at_298_K_J_per_mol_K": 432, "atoms_Å": "Ta 0.000 0.000 0.000; C 2.037 0.334 0.543; H 2.231 1.413 0.542; H 2.694 -0.116 -0.208; H 2.287 -0.069 1.524; C -1.476 1.478 0.449; H -1.590 2.221 -0.339; H -2.438 0.981 0.615; H -1.206 1.985 1.382; C -0.555 -1.776 -1.050; H -1.390 -1.547 -1.721; H 0.283 -2.106 -1.672; H -0.846 -2.589 -0.385; Cl 0.442 1.000 -2.044; Cl -0.445 -0.993 2.044"}}, {"species": "Ta(CH3)2Cl2", "spin_in_ωB97M-V": "doublet", "spins_relaxed_in_DFT": ["doublet"], "in_PBE0-D3(BJ)": {"ligands": [{"ligand": "CH3", "count": 2, "distances_Å": {"Ta–C": [2.121]}, "summed_bond_order": 0.96, "intrinsic_charge_e": -0.29}, {"ligand": "Cl", "count": 2, "distances_Å": {"Ta–Cl": [2.282]}, "summed_bond_order": 1.02, "intrinsic_charge_e": -0.33}], "centre's_charge_e": {"intrinsic": 1.25, "Bader": 2.1}, "atoms_Å": "Ta 0.000 0.000 0.000; C -1.021 -1.460 1.151; H -1.919 -1.798 0.621; H -1.326 -1.086 2.137; H -0.378 -2.334 1.300; C 0.628 -0.650 -1.918; H 1.151 0.132 -2.482; H 1.299 -1.510 -1.822; H -0.239 -0.974 -2.506; Cl -1.682 1.451 -0.525; Cl 1.986 0.170 1.112"}}, {"species": "CH3", "spin_in_ωB97M-V": "doublet", "in_PBE0-D3(BJ)": {"bond_lengths_Å": {"C–H": [1.08]}, "atoms_Å": "C 0.000 0.000 0.000; H 0.208 0.568 0.894; H -0.318 -1.029 0.076; H 0.110 0.460 -0.970"}}, {"species": "Ta(CH3)3Cl", "spin_in_ωB97M-V": "doublet", "spins_relaxed_in_DFT": ["doublet"], "in_PBE0-D3(BJ)": {"ligands": [{"ligand": "CH3", "count": 3, "distances_Å": {"Ta–C": [2.127]}, "summed_bond_order": 0.94, "intrinsic_charge_e": -0.32}, {"ligand": "Cl", "count": 1, "distances_Å": {"Ta–Cl": [2.3]}, "summed_bond_order": 0.99, "intrinsic_charge_e": -0.36}], "centre's_charge_e": {"intrinsic": 1.33, "Bader": 2.09}, "atoms_Å": "Ta 0.000 0.000 0.000; C 1.877 -0.975 -0.230; H 1.817 -1.870 -0.863; H 2.611 -0.295 -0.679; H 2.269 -1.275 0.749; C -0.158 1.471 1.529; H 0.385 2.379 1.245; H -1.198 1.752 1.742; H 0.292 1.100 2.458; C -1.100 -1.574 0.916; H -2.132 -1.262 1.111; H -0.655 -1.889 1.869; H -1.144 -2.449 0.257; Cl -0.514 1.013 -2.000"}}, {"species": "Cl", "spin_in_ωB97M-V": "doublet"}, {"species": "Ta(CH2)(CH3)Cl2", "spin_in_ωB97M-V": "singlet", "spins_relaxed_in_DFT": ["singlet", "triplet"], "in_PBE0-D3(BJ)": {"ligands": [{"ligand": "CH2", "count": 1, "distances_Å": {"Ta–C": [1.897]}, "summed_bond_order": 1.86, "intrinsic_charge_e": -0.37}, {"ligand": "CH3", "count": 1, "distances_Å": {"Ta–C": [2.131]}, "summed_bond_order": 0.93, "intrinsic_charge_e": -0.29}, {"ligand": "Cl", "count": 2, "distances_Å": {"Ta–Cl": [2.271]}, "summed_bond_order": 1.03, "intrinsic_charge_e": -0.31}], "centre's_charge_e": {"intrinsic": 1.27, "Bader": 2.24}, "atoms_Å": "Ta 0.000 0.000 0.000; C 1.096 0.893 -1.266; H 0.782 1.777 -1.822; H 2.107 0.557 -1.503; C -0.922 -1.464 -1.244; H -0.180 -2.101 -1.731; H -1.589 -2.093 -0.642; H -1.506 -0.990 -2.038; Cl -1.682 1.382 0.648; Cl 1.312 -1.199 1.416"}}, {"species": "CH4", "spin_in_ωB97M-V": "singlet", "in_PBE0-D3(BJ)": {"bond_lengths_Å": {"C–H": [1.09]}, "atoms_Å": "C 0.000 0.000 0.000; H 0.445 -0.873 -0.475; H -1.022 0.125 -0.354; H -0.004 -0.137 1.080; H 0.582 0.885 -0.251"}}, {"species": "Ta(CH3)Cl2", "spin_in_ωB97M-V": "broken-symmetry singlet", "spins_relaxed_in_DFT": ["singlet", "triplet"], "other_low_spins'_electronic_energies_over_it_kJ_per_mol": {"triplet": {"ωB97M-V": 0.4, "PBE0-D3(BJ)": -9.8, "r²SCAN-D4": -2.0, "ωB97M(2)": -4.7}}, "in_PBE0-D3(BJ)": {"ligands": [{"ligand": "CH3", "count": 1, "distances_Å": {"Ta–C": [2.101]}, "summed_bond_order": 0.97, "intrinsic_charge_e": -0.29}, {"ligand": "Cl", "count": 2, "distances_Å": {"Ta–Cl": [2.261]}, "summed_bond_order": 1.06, "intrinsic_charge_e": -0.31}], "centre's_charge_e": {"intrinsic": 0.91, "Bader": 1.66}, "atoms_Å": "Ta 0.000 0.000 0.000; C -1.242 1.351 -1.023; H -1.778 1.994 -0.315; H -1.969 0.813 -1.643; H -0.640 1.991 -1.679; Cl -1.268 -1.304 1.344; Cl 2.200 0.172 -0.472"}}, {"species": "C2H6", "spin_in_ωB97M-V": "singlet", "in_PBE0-D3(BJ)": {"bond_lengths_Å": {"C–H": [1.09], "C–C": [1.52]}, "atoms_Å": "C 0.000 0.000 0.000; H -0.835 0.075 -0.699; H 0.750 -0.650 -0.455; H 0.440 0.995 0.092; C -0.451 -0.534 1.348; H -0.893 -1.528 1.256; H -1.201 0.117 1.803; H 0.384 -0.609 2.047"}}], "relaxed_again_in_plane_waves": {"method": "From the same search, relaxed in rev-vdW-DF2 with the spin held, and with vibrations by finite differences. Its entropy is harmonic, at 1 bar, with softer modes raised to 50 cm⁻¹.", "species": [{"species": "Ta(CH3)3Cl2", "in_rev-vdW-DF2": {"spin": "singlet", "entropy_at_298_K_J_per_mol_K": 454, "wavenumbers_cm⁻¹_(imaginary_as_negative)": "48 50 53 97 98 163 164 188 222 223 336 346 476 503 504 520 634 637 641 647 649 1163 1163 1173 1370 1370 1375 1379 1382 1383 2920 2920 2923 2990 2991 2992 3035 3036 3038"}}]}, "notes_on_the_results": {"doubts": ["In ωB97M-V, Ta(CH3)Cl2 is a mixture of spins (⟨S²⟩ is 0.57, against 0.00 for a pure singlet), and its energy isn't corrected for that.", "The methods disagree on the spin of Ta(CH3)Cl2: the triplet is lower in PBE0-D3(BJ) and r²SCAN-D4 and ωB97M(2). Every value is for the singlet."]}, "run_times": ["search over shapes, conformers and spins, with the learned potential OrbMol-v2, 8 runs (4 to 15 atoms): 13 to 109 s each on 4 vCPUs (AMD EPYC, Intel Xeon).", "rev-vdW-DF2 relaxations and vibrations in plane waves, in the DFT code (15 atoms): 1,556 s on 8 vCPUs (AMD EPYC).", "single points in four functionals in plane waves, in the DFT code, 12 runs (1 to 15 atoms): 52 to 487 s each on 8 vCPUs (AMD EPYC).", "PBE0-D3(BJ) relaxations and vibrations, in the DFT code, 4 runs (10 to 15 atoms): 195 to 450 s each on 8 vCPUs (AMD EPYC).", "single points in four functionals, with PBE0's charges and bond orders, in the DFT code, 5 runs (10 to 15 atoms): 116 to 238 s each on 8 vCPUs (AMD EPYC).", "survey of the ways to fall apart, with the learned potential OrbMol-v2 (15 atoms): 52 s on 4 vCPUs (AMD EPYC).", "PBE0 single points without and with spin–orbit coupling, in the DFT code, 2 runs (15 atoms): 13 to 16 s each on 8 vCPUs (AMD EPYC).", "CCSD(T) in a triple-zeta basis, and MP2 in a quadruple-zeta one, in the DFT code, 6 runs (7 to 15 atoms): 45 to 1,180 s each on 16 vCPUs (AMD EPYC).", "PBE0 single points without and with spin–orbit coupling, in the DFT code, 8 runs (2 to 14 atoms): 3 to 176 s each on 4 vCPUs (AMD EPYC).", "PBE0-D3(BJ) relaxations and vibrations, in the DFT code, 5 runs (1 to 8 atoms): 5 to 4,434 s each on 4 vCPUs (AMD EPYC).", "single points in four functionals, with PBE0's charges and bond orders, in the DFT code, 6 runs (1 to 8 atoms): 4 to 394 s each on 4 vCPUs (AMD EPYC).", "CCSD(T) in a triple-zeta basis, and MP2 in a quadruple-zeta one, in the DFT code, 4 runs (1 to 8 atoms): 3 to 8 s each on 4 vCPUs (AMD EPYC).", "search for a saddle point, with the learned potential OrbMol-v2, 3 runs (15 atoms): 134 to 622 s each on 4 vCPUs (AMD EPYC).", "PBE0-D3(BJ) saddle search and vibrations, in the DFT code (15 atoms): 160 s on 8 vCPUs (AMD EPYC)."]}